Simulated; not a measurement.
{"formula": "RbTl2SF", "space_group": "P2_1/m", "property": "spin–orbit splittings at the band edges", "method": {"name": "r²SCAN with spin–orbit coupling", "program": "dft", "known_error": "In our tests on 11 semiconductors with no atom heavier than tellurium, r²SCAN's split-off energies were typically 5% under the measured ones (in Carrier and Wei, arXiv:cond-mat/0403409), while its gaps are usually too narrow, and its spin splittings have had only one test against measurement (Sakano et al., arXiv:1205.3005)."}, "notes": ["The bands, and so the gap, were made self-consistent with spin–orbit coupling, with no atom moved.", "The crystal has an inversion, which with time reversal keeps every level twofold, so no band's spins are split.", "Coordinates of k are in the reciprocal axes of the conventional cell.", "The remaining notes are on the crystal's structure and ground state.", "Without spin–orbit coupling, the gap in r²SCAN+rVV10 of a halide of Tl or Pb is typically about 10% too narrow."], "values": {"r²SCAN_gap_without_the_coupling_eV": 1.65, "r²SCAN_gap_with_the_coupling_eV": 1.54, "valence_top_at": "near k = (0.17, 0, 0.17)", "conduction_bottom_at": "near k = (0, 0.36, 0.5)", "valence_spin_splitting_meV": 0, "valence_spin_splitting_coefficient_α_eV_Å": 0, "conduction_spin_splitting_meV": 0, "conduction_spin_splitting_coefficient_α_eV_Å": 0}, "structure": {"cell": {"a": 7.017, "b": 3.974, "c": 9.859, "beta": 92.12}, "sites": [["Rb", "2e", 0.2325, 0.25, 0.0132], ["Tl", "2e", 0.1335, 0.25, 0.6378], ["Tl", "2e", 0.6343, 0.25, 0.6442], ["S", "2e", 0.6066, 0.25, 0.2367], ["F", "2e", 0.9107, 0.25, 0.8345]], "relaxed_in": "r²SCAN+rVV10", "starting_structure": "a calculated one from the Alexandria database"}, "ground_state": {"method": "r²SCAN+rVV10", "program": "dft", "energy_above_hull_meV_per_atom": 82, "magnetic_order": "none"}, "notes_on_the_results": {"notes": ["Without the coupling, neither edge is a threefold level that lies clear of the other bands, so no split-off energy is given."]}, "run_times": {"this_property": ["r²SCAN single point, 2 runs (10 atoms): 5 s (36 k-points) and 11 s (144 k-points) on 4 vCPUs (Intel Xeon).", "r²SCAN single point with band energies (10 atoms, 36 k-points, bands at 83 k-points): 10 s on 16 vCPUs (Intel Xeon).", "r²SCAN single point with band energies, 2 runs (10 atoms, 36 k-points): 10 s (bands at 40 k-points) and 13 s (bands at 67 k-points) on 4 vCPUs (Intel Xeon).", "r²SCAN+SOC single point with band energies (10 atoms, 36 k-points, with a search for the band edges over many further k-points): 24 s on 16 vCPUs (Intel Xeon).", "Together these used 12 vCPU-minutes."]}}